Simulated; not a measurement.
{"material": "amorphous SiO₂/largely crystalline HfO₂ with an oxide layer of 75% Mg and 25% Sc", "family": "dipole layers between amorphous silica and largely crystalline hafnia", "design": {"dopant": "Mg", "codopant": "Sc", "share": 25}, "added_cations_1e14_per_cm2": {"Mg": 5.44, "Sc": 1.81}, "method": "Learned potentials made this structure. NEP89 quenched the two films, and PET-MAD relaxed them, and then, with every mass set to 25 u, melted the middle of the stack at 5000 K, held it at 3200 K for 4.5 ps, cooled it to 1400 K in 9 ps and then to 100 K, and relaxed it. r²SCAN at 500 eV (PAW, Γ point, dipole correction) then relaxed it for up to 12 steps, towards 0.12 eV/Å. Atoms tagged 0 stayed where the potentials put them, and those tagged 2 moved as one body. The undoped stacks' and crystalline oxides' values were calculated beforehand in the DFT code, with the same PAW files. A threshold shift is the vacuum step of a blank, which is the same stack with a layer of HfO₂, less this stack's.", "check_against_measurements": "This method missed its check: for six elements, differences between mean shifts were 0.32 V off, where 0.25 was allowed and predicting no change gives 0.44. That supports a large change's direction, and not its size. The other quantities are unchecked. Measured with Sc alone, in other stacks: −0.05 V for a whole film of its oxide, with fixed charge taken out (Adachi et al., ECS Transactions 11(4), 157, 2007).", "limits": "There is no silicon channel, gate metal or fixed charge, and the layer was put at the interface by hand. The potentials have no explicit long-range electrostatics. PET-MAD's energies favour large dipoles more than r²SCAN's do, so it probably exaggerates differences between layers. The slab's free faces can set its gap. The melt's height is fixed by an assumed volume for each oxide, which the added thickness mostly repeats.", "note": "This is one small glass. Its step scatters from glass to glass by 0.6 to 1.2 V, depending on the layer, so only the mean of many is a prediction. A state's shares are as the DFT code divides it among the atoms, and another division would give other shares.", "zero_of_the_shifts": "The blank only adds HfO₂ to HfO₂, which should shift nothing, yet its vacuum step lies 0.26 ± 0.05 V from that of the stack with no layer, for an unknown cause. So the zero of these shifts is unsure by about that much, and those from the blank were mostly more negative than the measured ones.", "threshold_shift_of_all_cells_V": {"mean": -0.385, "standard_error": 0.079, "cells": 128, "mean_from_the_stack_with_no_layer": -0.121}, "r2SCAN": {"vacuum_step_hafnia_less_silica_eV": -1.427, "slab_gap_eV": 4.573, "highest_filled_state_shares": {"Si": 0.0, "O": 0.95, "Hf": 0.04, "Mg": 0.0, "Sc": 0.0}, "lowest_empty_state_shares": {"Si": 0.0, "O": 0.41, "Hf": 0.57, "Mg": 0.01, "Sc": 0.01}, "threshold_shift_V": -0.414, "largest_force_left_eV_per_angstrom": 0.034, "dopants": {"Mg": {"effective_coordination_number": 4.13, "oxygen_bond_angstrom": 2.02, "share_of_its_oxygens_on_Si": 0.43, "share_of_its_oxygens_on_Hf": 0.86}, "Sc": {"effective_coordination_number": 4.7, "oxygen_bond_angstrom": 2.055, "share_of_its_oxygens_on_Si": 0.2, "share_of_its_oxygens_on_Hf": 0.8}}, "Si_O_Si_bridges": 42, "oxygens_on_one_Si": 12, "O_O_bonds": 0}, "structure_from_the_learned_potentials": {"cell_angstrom": [10.5, 10.5, 28.0], "elements": "Si O O O O Si Si O O O Si O Si O O Si Si O Si Si O O O O O O O Si O O Si O O O O O O O Si O Si Si O O Si O Si O O O O Si O O O O Si O O O Si O O Si O O Si O O Si Si Si O O O O Hf O O Hf Hf O O O O O Hf O O O O O Hf O O O Hf O O O O O O Hf O O Hf Hf Hf O O O O O Hf O O Hf Hf Hf O O Hf O O Hf O O O O Hf Hf O O Hf O Hf O Hf Hf O Hf Hf O O Mg O O O O Mg Mg Sc Mg Sc Mg O O Mg O O", "tags": "11111010010010001101010101001101001111001001101010010010000111100101101111211121121112111212112221221111212212122111111222222121212211222212222211111111111111111", "positions_angstrom": [[7.763, 2.263, 14.209], [7.824, 6.808, 12.632], [9.63, 8.643, 12.751], [4.638, 3.064, 11.523], [0.708, 3.619, 14.966], [1.683, 9.349, 5.782], [9.175, 6.913, 9.492], [3.358, 4.165, 8.378], [4.925, 0.256, 5.54], [8.422, 8.081, 10.318], [9.61, 0.079, 5.967], [5.833, 0.377, 8.007], [3.48, 1.994, 11.036], [0.012, 7.313, 8.659], [5.95, 8.423, 5.211], [5.747, 9.278, 8.277], [8.677, 2.538, 9.812], [1.844, 2.364, 10.979], [7.364, 8.308, 6.055], [1.53, 2.258, 15.423], [2.105, 6.207, 7.626], [5.438, 6.662, 13.822], [8.967, 1.576, 5.789], [0.273, 4.287, 12.313], [4.511, 8.769, 7.331], [5.342, 8.726, 9.737], [7.072, 8.589, 7.638], [4.584, 9.181, 5.737], [9.681, 3.824, 9.819], [3.618, 0.694, 11.926], [1.116, 0.447, 8.087], [0.897, 0.926, 14.817], [8.209, 4.13, 6.479], [3.106, 8.949, 5.059], [7.288, 2.828, 10.638], [7.069, 9.309, 12.237], [6.52, 4.53, 12.572], [5.787, 8.243, 17.906], [8.014, 2.541, 6.711], [8.266, 6.064, 8.379], [6.348, 6.14, 12.568], [0.682, 6.831, 7.254], [0.907, 7.991, 6.176], [6.613, 2.018, 13.021], [4.602, 7.516, 10.561], [1.533, 2.036, 8.072], [6.233, 3.116, 11.854], [8.243, 2.182, 8.283], [1.562, 5.037, 10.046], [2.145, 10.183, 7.094], [6.48, 2.259, 6.303], [0.744, 1.092, 10.885], [10.131, 0.107, 7.524], [10.202, 5.732, 6.598], [3.066, 2.212, 14.895], [7.892, 6.78, 5.886], [8.597, 5.654, 6.829], [3.987, 2.076, 7.112], [8.492, 9.428, 5.647], [9.848, 6.139, 10.814], [0.149, 4.717, 10.747], [3.682, 6.565, 9.61], [9.658, 1.461, 10.567], [5.31, 1.259, 6.744], [0.48, 10.253, 5.088], [3.792, 1.766, 9.494], [3.064, 2.584, 8.311], [1.173, 0.079, 9.667], [3.79, 8.038, 11.842], [2.675, 5.5, 8.946], [8.241, 8.257, 11.963], [10.184, 4.288, 13.842], [0.156, 2.535, 19.117], [3.425, 2.458, 19.026], [1.898, 9.206, 21.127], [2.002, 10.172, 17.385], [7.253, 9.554, 17.315], [5.891, 5.639, 16.994], [8.897, 9.206, 21.125], [3.821, 9.251, 17.419], [1.781, 6.618, 18.68], [3.648, 8.88, 22.94], [3.743, 10.494, 19.262], [3.465, 7.744, 18.677], [0.169, 7.763, 19.234], [1.894, 1.233, 20.925], [0.049, 3.884, 17.677], [7.132, 5.577, 19.28], [3.682, 5.301, 19.197], [5.397, 3.954, 21.126], [7.089, 2.657, 18.862], [8.898, 3.958, 21.129], [5.302, 6.493, 18.78], [5.12, 3.044, 17.262], [3.647, 1.187, 22.88], [0.146, 6.439, 22.89], [3.649, 10.319, 21.409], [8.868, 3.359, 13.817], [7.148, 6.438, 22.885], [1.899, 3.958, 21.124], [0.149, 5.228, 19.253], [7.148, 0.1, 19.192], [10.052, 5.782, 14.39], [5.257, 1.564, 18.824], [0.15, 3.628, 22.939], [9.018, 0.066, 17.242], [5.397, 7.733, 22.516], [0.146, 10.321, 21.41], [7.116, 3.884, 17.254], [7.146, 3.628, 22.941], [8.951, 2.739, 17.17], [0.147, 8.881, 22.939], [8.895, 1.234, 20.929], [4.041, 8.055, 15.764], [3.476, 7.671, 13.8], [8.923, 5.192, 17.308], [1.801, 5.04, 17.213], [8.894, 1.401, 18.773], [8.994, 6.528, 18.839], [8.897, 7.734, 22.516], [8.899, 6.485, 20.931], [3.649, 6.438, 22.888], [5.397, 2.482, 22.515], [5.395, 1.233, 20.929], [0.147, 1.188, 22.882], [1.877, 1.179, 18.81], [7.146, 8.879, 22.94], [0.866, 0.451, 12.332], [5.395, 6.481, 20.932], [1.132, 7.545, 16.938], [8.898, 2.482, 22.515], [1.896, 7.735, 22.519], [1.548, 2.417, 17.036], [8.568, 8.084, 17.718], [0.148, 5.073, 21.416], [5.398, 9.204, 21.123], [3.648, 5.071, 21.414], [7.148, 1.187, 22.886], [2.74, 0.419, 13.662], [7.148, 5.07, 21.414], [1.896, 6.485, 20.935], [1.898, 2.483, 22.511], [7.149, 10.321, 21.412], [3.647, 3.629, 22.939], [8.332, 0.751, 14.279], [1.196, 6.112, 15.613], [0.118, 0.033, 19.288], [2.018, 6.423, 13.855], [6.902, 8.942, 15.42], [5.752, 6.511, 11.115], [3.419, 3.937, 17.784], [10.064, 10.423, 13.658], [0.062, 9.121, 17.741], [4.94, 1.801, 15.659], [6.53, 10.155, 13.877], [5.871, 7.224, 15.733], [2.131, 9.111, 13.928], [4.658, 0.184, 14.391], [0.266, 7.078, 13.064], [6.85, 2.728, 15.469], [5.317, 0.32, 17.143]]}, "structure_after_r2SCAN": {"cell_angstrom": [10.5, 10.5, 28.0], "elements": "Si O O O O Si Si O O O Si O Si O O Si Si O Si Si O O O O O O O Si O O Si O O O O O O O Si O Si Si O O Si O Si O O O O Si O O O O Si O O O Si O O Si O O Si O O Si Si Si O O O O Hf O O Hf Hf O O O O O Hf O O O O O Hf O O O Hf O O O O O O Hf O O Hf Hf Hf O O O O O Hf O O Hf Hf Hf O O Hf O O Hf O O O O Hf Hf O O Hf O Hf O Hf Hf O Hf Hf O O Mg O O O O Mg Mg Sc Mg Sc Mg O O Mg O O", "tags": "11111010010010001101010101001101001111001001101010010010000111100101101111211121121112111212112221221111212212122111111222222121212211222212222211111111111111111", "positions_angstrom": [[7.61, 1.997, 14.164], [7.774, 6.651, 12.604], [9.552, 8.47, 12.763], [4.591, 2.965, 11.51], [0.596, 3.313, 14.868], [1.683, 9.349, 5.782], [9.19, 6.874, 9.492], [3.358, 4.165, 8.378], [4.925, 0.256, 5.54], [8.408, 8.012, 10.316], [9.61, 0.079, 5.967], [5.833, 0.377, 8.007], [3.428, 1.903, 11.037], [0.012, 7.313, 8.659], [5.95, 8.423, 5.211], [5.747, 9.278, 8.277], [8.662, 2.522, 9.799], [1.799, 2.291, 11.011], [7.364, 8.308, 6.055], [1.399, 1.948, 15.347], [2.105, 6.207, 7.626], [5.324, 6.43, 13.73], [8.967, 1.576, 5.789], [0.143, 4.091, 12.248], [4.511, 8.769, 7.331], [5.353, 8.705, 9.734], [7.072, 8.589, 7.638], [4.584, 9.181, 5.737], [9.665, 3.806, 9.746], [3.542, 0.57, 11.877], [1.116, 0.447, 8.087], [0.776, 0.611, 14.758], [8.209, 4.13, 6.479], [3.106, 8.949, 5.059], [7.263, 2.774, 10.599], [6.988, 9.129, 12.205], [6.499, 4.391, 12.53], [5.527, 7.749, 17.86], [8.014, 2.541, 6.711], [8.266, 6.064, 8.379], [6.297, 5.99, 12.501], [0.682, 6.831, 7.254], [0.907, 7.991, 6.176], [6.532, 1.839, 12.919], [4.623, 7.481, 10.543], [1.533, 2.036, 8.072], [6.191, 2.989, 11.81], [8.243, 2.182, 8.283], [1.565, 4.996, 10.049], [2.145, 10.183, 7.094], [6.48, 2.259, 6.303], [0.7, 1.033, 10.869], [10.131, 0.107, 7.524], [10.202, 5.732, 6.598], [2.933, 1.909, 14.83], [7.892, 6.78, 5.886], [8.597, 5.654, 6.829], [3.987, 2.076, 7.112], [8.492, 9.428, 5.647], [9.867, 6.086, 10.813], [0.138, 4.646, 10.715], [3.673, 6.567, 9.592], [9.634, 1.446, 10.556], [5.31, 1.259, 6.744], [0.48, 10.253, 5.088], [3.742, 1.723, 9.488], [3.064, 2.584, 8.311], [1.162, 0.044, 9.652], [3.815, 7.96, 11.84], [2.675, 5.5, 8.946], [8.182, 8.107, 11.951], [10.055, 4.028, 13.775], [-0.079, 2.007, 19.014], [3.171, 1.93, 18.978], [1.626, 8.64, 21.048], [1.744, 9.715, 17.303], [6.988, 9.059, 17.283], [5.613, 5.182, 16.915], [8.625, 8.64, 21.047], [3.552, 8.777, 17.377], [1.528, 6.111, 18.619], [3.377, 8.314, 22.861], [3.486, 9.956, 19.193], [3.212, 7.221, 18.594], [-0.106, 7.227, 19.15], [1.622, 0.667, 20.847], [-0.2, 3.398, 17.6], [6.859, 4.982, 19.17], [3.412, 4.774, 19.129], [5.126, 3.388, 21.047], [6.844, 2.118, 18.826], [8.626, 3.392, 21.05], [5.016, 5.983, 18.701], [4.894, 2.577, 17.255], [3.375, 0.621, 22.801], [-0.126, 5.873, 22.812], [3.377, 9.753, 21.33], [8.752, 3.079, 13.805], [6.876, 5.872, 22.806], [1.627, 3.392, 21.046], [-0.123, 4.695, 19.18], [6.884, -0.428, 19.137], [9.938, 5.513, 14.347], [5.009, 1.052, 18.772], [-0.122, 3.062, 22.86], [8.753, -0.426, 17.178], [5.125, 7.167, 22.437], [-0.125, 9.755, 21.332], [6.866, 3.439, 17.276], [6.874, 3.062, 22.862], [8.69, 2.263, 17.138], [-0.125, 8.315, 22.86], [8.623, 0.668, 20.85], [3.829, 7.641, 15.697], [3.345, 7.392, 13.722], [8.685, 4.72, 17.217], [1.56, 4.589, 17.151], [8.64, 0.894, 18.708], [8.724, 6.01, 18.765], [8.625, 7.168, 22.438], [8.627, 5.919, 20.853], [3.377, 5.872, 22.809], [5.125, 1.916, 22.436], [5.123, 0.667, 20.851], [-0.125, 0.622, 22.803], [1.612, 0.682, 18.736], [6.874, 8.313, 22.861], [0.767, 0.31, 12.28], [5.123, 5.915, 20.853], [0.946, 7.105, 16.88], [8.626, 1.916, 22.436], [1.625, 7.169, 22.441], [1.376, 2.023, 16.965], [8.292, 7.578, 17.671], [-0.124, 4.507, 21.338], [5.127, 8.638, 21.045], [3.376, 4.505, 21.336], [6.876, 0.62, 22.808], [2.608, 0.134, 13.556], [6.876, 4.504, 21.335], [1.624, 5.919, 20.856], [1.626, 1.916, 22.433], [6.877, 9.754, 21.334], [3.375, 3.062, 22.861], [8.168, 0.481, 14.245], [1.103, 5.713, 15.53], [-0.138, -0.502, 19.216], [1.915, 6.113, 13.754], [6.681, 8.541, 15.368], [5.75, 6.418, 11.045], [3.145, 3.41, 17.728], [9.929, 10.238, 13.592], [-0.21, 8.611, 17.67], [4.761, 1.417, 15.616], [6.395, 9.83, 13.882], [5.658, 6.798, 15.686], [1.982, 8.819, 13.794], [4.508, -0.149, 14.316], [0.149, 6.872, 13.062], [6.647, 2.411, 15.406], [5.062, -0.156, 17.08]]}, "run_times": ["melt and quench of 2 cells with the learned potential PET-MAD, 64 runs (161 atoms): 1,972 to 5,791 s each on 4 vCPUs (AMD EPYC, Intel Xeon).", "r²SCAN relaxation, 128 runs (161 atoms): 85 to 767 s each on 16 vCPUs (AMD EPYC, Intel Xeon).", "HSE06 single point, 4 runs (161 atoms): 411 to 1,130 s each on 16 vCPUs (AMD EPYC, Intel Xeon)."]}